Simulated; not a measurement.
{"material": "Si₀.₈₁₂₅Ge₀.₁₅₆₂₅Sn₀.₀₃₁₂₅/Si₀.₅Ge₀.₅ on Si₀.₅Ge₀.₅(001)", "family": "junctions of silicon, germanium and tin", "design": {"substrate": "Si0.5Ge0.5", "face": "001", "first": "Si0.8125Ge0.15625Sn0.03125", "second": "Si0.5Ge0.5"}, "junction": "Si₀.₈₁₂₅Ge₀.₁₅₆₂₅Sn₀.₀₃₁₂₅/Si₀.₅Ge₀.₅ on Si₀.₅Ge₀.₅(001)", "substrate": "Si0.5Ge0.5", "face": "001", "method": "VASP. Each layer is strained to the substrate's lattice and relaxed in r²SCAN+rVV10. Its band edges are HSE06's, plus the shift that spin–orbit coupling gives the valence edge in r²SCAN. A superlattice of the two, relaxed in r²SCAN, lines them up. An alloy's conduction edge is the centre of its lowest unfolded valley. Its valence edge comes from the centre of its cell's three top levels, split again by the standard three-band formula, with its parents' calculated splitting under this strain and the cell's own strength of spin–orbit coupling.", "check_against_measurements": {"summary": "Against 19 measured junctions on (001), the barrier for holes missed by 0.10 eV on average, which passed narrowly. Most were measured by only one laboratory each, 17 have pure silicon as one side, and only three differ in tin, by up to 10%. The four barriers for electrons all join silicon to alloys with at most 35% germanium, so those in germanium-rich or tin alloys are unchecked, as are junctions of germanium with its tin alloys, the (110) face and the gaps.", "properties": {"barrier for holes": {"bar": "met", "least_change_taken_as_resolved": "0.2 eV"}, "barrier for electrons": {"bar": "missed, with only four measured junctions against the six needed, though those were 0.05 eV off on average", "least_change_taken_as_resolved": "0.2 eV"}}}, "limits": "The atoms are at rest and the interfaces abrupt. Each layer is taken as coherent and uniform, whether or not it could be grown so. This method's gaps are mostly too small, by up to about 0.3 eV in cubic III–V compounds, 0.5 in cubic II–VI ones and 0.9 in ZnO, so it can close a narrow gap that is really open. Against the centre of the top levels in cells of 256 atoms, in r²SCAN without spin–orbit coupling, an alloy's valence edge was mostly within 0.04 eV, but up to 0.12 too low in alloys of very unlike anions, whose highest, partly localised level lay up to 0.18 above it. The small cell also mixes the valleys, so the conduction edge can lie 0.3 eV above the cell's lowest level, and is then uncertain by about 0.1.", "definition": "A barrier is the step in energy that a carrier meets in passing from the first layer into the second, as the mean of the superlattice's two interfaces. For electrons it is the second layer's conduction edge less the first's, and for holes the first layer's valence edge less the second's.", "barriers_eV": {"HSE06": {"electrons": 0.239, "holes": -0.107}, "HSE06 with spin–orbit coupling": {"electrons": 0.239, "holes": -0.144}}, "alignment_as_calculated": "of type II, with electrons in the first layer and holes in the second, whose edges lie 0.73 eV apart, though its smaller barrier is near enough to zero for the method's error to change the type", "first_layer": {"material": "Si0.8125Ge0.15625Sn0.03125", "cell": "one special quasirandom structure of 32 atoms", "unstrained_a_by_Vegards_law_A": 5.5, "mean_strain_in_plane_percent": 0.75, "strain_along_growth_axis_percent": -0.71, "mean_tensile_stress_in_plane_GPa": 1.4, "mean_bond_lengths_A": {"Ge–Ge": 2.437, "Ge–Sn": 2.563, "Si–Ge": 2.403, "Si–Si": 2.368, "Si–Sn": 2.526}, "band_gap_eV": {"HSE06": 0.896, "HSE06 with spin–orbit coupling": 0.874}, "HSE06_valleys_above_conduction_edge_eV": {"Δ": [0.16, 0.16, 0.0], "X": [0.23, 0.25, 0.11], "L": [0.86, 0.85, 0.85, 0.85], "Γ": [2.08]}, "splitting_of_top_two_valence_bands_from_its_parents_under_this_strain_eV": 0.075, "small_cells_own_highest_level_above_the_valence_edge_eV": -0.014, "structure_before_relaxing": {"cell_A": [[7.836, 0.0, 0.0], [0.0, 7.836, 0.0], [0.0, 0.0, 10.923]], "symbols": ["Si", "Si", "Si", "Si", "Si", "Si", "Si", "Ge", "Si", "Si", "Si", "Si", "Si", "Si", "Si", "Si", "Sn", "Si", "Si", "Ge", "Si", "Si", "Si", "Ge", "Si", "Si", "Si", "Si", "Si", "Ge", "Ge", "Si"], "positions_A": [[0.0, 0.0, 0.683], [1.959, 0.0, 2.048], [1.959, 1.959, 3.414], [0.0, 1.959, 4.779], [0.0, 0.0, 6.144], [1.959, 0.0, 7.51], [1.959, 1.959, 8.875], [0.0, 1.959, 10.241], [0.0, 3.918, 0.683], [1.959, 3.918, 2.048], [1.959, 5.877, 3.414], [0.0, 5.877, 4.779], [0.0, 3.918, 6.144], [1.959, 3.918, 7.51], [1.959, 5.877, 8.875], [0.0, 5.877, 10.241], [3.918, 0.0, 0.683], [5.877, 0.0, 2.048], [5.877, 1.959, 3.414], [3.918, 1.959, 4.779], [3.918, 0.0, 6.144], [5.877, 0.0, 7.51], [5.877, 1.959, 8.875], [3.918, 1.959, 10.241], [3.918, 3.918, 0.683], [5.877, 3.918, 2.048], [5.877, 5.877, 3.414], [3.918, 5.877, 4.779], [3.918, 3.918, 6.144], [5.877, 3.918, 7.51], [5.877, 5.877, 8.875], [3.918, 5.877, 10.241]]}, "structure_after_relaxing": {"cell_A": [[7.836, 0.0, 0.0], [0.0, 7.836, 0.0], [0.0, 0.0, 10.922]], "symbols": ["Si", "Si", "Si", "Si", "Si", "Si", "Si", "Ge", "Si", "Si", "Si", "Si", "Si", "Si", "Si", "Si", "Sn", "Si", "Si", "Ge", "Si", "Si", "Si", "Ge", "Si", "Si", "Si", "Si", "Si", "Ge", "Ge", "Si"], "positions_A": [[0.007, -0.027, 0.712], [1.841, -0.004, 2.156], [1.914, 1.976, 3.416], [0.007, 1.977, 4.795], [0.004, 0.0, 6.136], [1.956, -0.011, 7.503], [1.941, 1.974, 8.808], [0.004, 1.956, 10.245], [0.003, 3.942, 0.702], [1.952, 3.927, 2.056], [1.94, 5.865, 3.448], [0.004, 5.862, 4.801], [0.03, 3.92, 6.113], [1.937, 3.926, 7.477], [1.937, 5.857, 8.852], [0.028, 5.875, 10.267], [3.912, -0.016, 0.714], [5.996, -0.008, 2.151], [5.921, 1.979, 3.421], [3.911, 1.954, 4.766], [3.914, -0.023, 6.153], [5.879, 0.012, 7.483], [5.894, 1.951, 8.826], [3.915, 2.069, 10.146], [3.914, 3.939, 0.701], [5.883, 3.931, 2.051], [5.896, 5.861, 3.453], [3.914, 5.882, 4.777], [3.89, 3.941, 6.13], [5.9, 3.9, 7.451], [5.899, 5.881, 8.872], [3.89, 5.768, 10.168]]}}, "second_layer": {"material": "Si0.5Ge0.5", "cell": "one special quasirandom structure of 32 atoms", "unstrained_a_by_Vegards_law_A": 5.541, "mean_strain_in_plane_percent": 0.0, "strain_along_growth_axis_percent": -0.26, "mean_tensile_stress_in_plane_GPa": 0.2, "mean_bond_lengths_A": {"Ge–Ge": 2.439, "Si–Ge": 2.396, "Si–Si": 2.359}, "band_gap_eV": {"HSE06": 1.027, "HSE06 with spin–orbit coupling": 0.968}, "HSE06_valleys_above_conduction_edge_eV": {"Δ": [0.06, 0.06, 0.0], "X": [0.2, 0.2, 0.13], "L": [0.46, 0.46, 0.46, 0.46], "Γ": [1.49]}, "splitting_of_top_two_valence_bands_from_its_parents_under_this_strain_eV": 0.0, "small_cells_own_highest_level_above_the_valence_edge_eV": 0.003, "structure_before_relaxing": {"cell_A": [[7.836, 0.0, 0.0], [0.0, 7.836, 0.0], [0.0, 0.0, 11.082]], "symbols": ["Ge", "Si", "Ge", "Ge", "Ge", "Ge", "Si", "Ge", "Si", "Si", "Si", "Ge", "Si", "Ge", "Ge", "Ge", "Ge", "Si", "Si", "Si", "Ge", "Ge", "Ge", "Si", "Si", "Si", "Ge", "Si", "Si", "Ge", "Si", "Si"], "positions_A": [[0.0, 0.0, 0.693], [1.959, 0.0, 2.078], [1.959, 1.959, 3.463], [0.0, 1.959, 4.848], [0.0, 0.0, 6.234], [1.959, 0.0, 7.619], [1.959, 1.959, 9.004], [0.0, 1.959, 10.389], [0.0, 3.918, 0.693], [1.959, 3.918, 2.078], [1.959, 5.877, 3.463], [0.0, 5.877, 4.848], [0.0, 3.918, 6.234], [1.959, 3.918, 7.619], [1.959, 5.877, 9.004], [0.0, 5.877, 10.389], [3.918, 0.0, 0.693], [5.877, 0.0, 2.078], [5.877, 1.959, 3.463], [3.918, 1.959, 4.848], [3.918, 0.0, 6.234], [5.877, 0.0, 7.619], [5.877, 1.959, 9.004], [3.918, 1.959, 10.389], [3.918, 3.918, 0.693], [5.877, 3.918, 2.078], [5.877, 5.877, 3.463], [3.918, 5.877, 4.848], [3.918, 3.918, 6.234], [5.877, 3.918, 7.619], [5.877, 5.877, 9.004], [3.918, 5.877, 10.389]]}, "structure_after_relaxing": {"cell_A": [[7.836, 0.0, 0.0], [0.0, 7.836, 0.0], [0.0, 0.0, 11.053]], "symbols": ["Ge", "Si", "Ge", "Ge", "Ge", "Ge", "Si", "Ge", "Si", "Si", "Si", "Ge", "Si", "Ge", "Ge", "Ge", "Ge", "Si", "Si", "Si", "Ge", "Ge", "Ge", "Si", "Si", "Si", "Ge", "Si", "Si", "Ge", "Si", "Si"], "positions_A": [[0.0, -0.0, 0.748], [1.976, -0.028, 2.099], [1.989, 1.974, 3.428], [-0.031, 1.99, 4.814], [-0.0, 0.0, 6.221], [1.977, 0.031, 7.628], [1.989, 1.977, 9.006], [0.031, 1.989, 10.385], [0.0, 3.918, 0.743], [1.973, 3.946, 2.046], [1.99, 5.862, 3.428], [0.031, 5.846, 4.814], [-0.0, 3.918, 6.218], [1.974, 3.888, 7.569], [1.989, 5.86, 9.006], [-0.031, 5.847, 10.385], [3.918, 0.0, 0.689], [5.86, 0.028, 2.099], [5.847, 1.974, 3.428], [3.946, 1.989, 4.813], [3.918, -0.0, 6.162], [5.859, -0.031, 7.628], [5.848, 1.976, 9.006], [3.89, 1.989, 10.383], [3.918, 3.918, 0.689], [5.863, 3.89, 2.046], [5.847, 5.862, 3.428], [3.89, 5.847, 4.813], [3.918, 3.918, 6.164], [5.862, 3.948, 7.569], [5.847, 5.859, 9.006], [3.946, 5.847, 10.383]]}}, "superlattice_before_relaxing": {"cell_A": [[7.836, 0.0, 0.0], [0.0, 7.836, 0.0], [0.0, 0.0, 32.962]], "symbols": ["Si", "Si", "Si", "Si", "Si", "Si", "Si", "Ge", "Si", "Si", "Si", "Si", "Si", "Si", "Si", "Si", "Sn", "Si", "Si", "Ge", "Si", "Si", "Si", "Ge", "Si", "Si", "Si", "Si", "Si", "Ge", "Ge", "Si", "Si", "Si", "Si", "Si", "Si", "Si", "Si", "Si", "Sn", "Si", "Si", "Ge", "Si", "Si", "Si", "Si", "Ge", "Si", "Ge", "Ge", "Ge", "Ge", "Si", "Ge", "Si", "Si", "Si", "Ge", "Si", "Ge", "Ge", "Ge", "Ge", "Si", "Si", "Si", "Ge", "Ge", "Ge", "Si", "Si", "Si", "Ge", "Si", "Si", "Ge", "Si", "Si", "Ge", "Si", "Ge", "Ge", "Si", "Si", "Si", "Ge", "Ge", "Si", "Si", "Si", "Si", "Si", "Ge", "Si"], "positions_A": [[0.007, 7.809, 0.712], [1.841, 7.832, 2.156], [1.914, 1.976, 3.416], [0.007, 1.977, 4.795], [0.004, 0.0, 6.136], [1.956, 7.826, 7.503], [1.941, 1.974, 8.808], [0.004, 1.956, 10.245], [0.003, 3.942, 0.702], [1.952, 3.927, 2.056], [1.94, 5.865, 3.448], [0.004, 5.862, 4.801], [0.03, 3.92, 6.113], [1.937, 3.926, 7.477], [1.937, 5.857, 8.852], [0.028, 5.875, 10.267], [3.912, 7.82, 0.714], [5.996, 7.828, 2.151], [5.921, 1.979, 3.421], [3.911, 1.954, 4.766], [3.914, 7.813, 6.153], [5.879, 0.012, 7.483], [5.894, 1.951, 8.826], [3.915, 2.069, 10.146], [3.914, 3.939, 0.701], [5.883, 3.931, 2.051], [5.896, 5.861, 3.453], [3.914, 5.882, 4.777], [3.89, 3.941, 6.13], [5.9, 3.9, 7.451], [5.899, 5.881, 8.872], [3.89, 5.768, 10.168], [0.007, 7.809, 11.633], [1.841, 7.832, 13.078], [1.914, 1.976, 14.338], [0.007, 1.977, 15.717], [0.003, 3.942, 11.624], [1.952, 3.927, 12.977], [1.94, 5.865, 14.369], [0.004, 5.862, 15.723], [3.912, 7.82, 11.636], [5.996, 7.828, 13.073], [5.921, 1.979, 14.343], [3.911, 1.954, 15.688], [3.914, 3.939, 11.622], [5.883, 3.931, 12.973], [5.896, 5.861, 14.374], [3.914, 5.882, 15.699], [0.0, 7.836, 17.131], [1.976, 7.808, 18.482], [1.989, 1.974, 19.81], [7.806, 1.99, 21.197], [7.836, 0.0, 22.603], [1.977, 0.031, 24.011], [1.989, 1.977, 25.388], [0.031, 1.989, 26.767], [0.0, 3.918, 17.125], [1.973, 3.946, 18.428], [1.99, 5.862, 19.811], [0.031, 5.846, 21.197], [0.0, 3.918, 22.6], [1.974, 3.888, 23.952], [1.989, 5.86, 25.389], [7.805, 5.847, 26.767], [3.918, 0.0, 17.072], [5.86, 0.028, 18.482], [5.847, 1.974, 19.811], [3.946, 1.989, 21.196], [3.918, 0.0, 22.544], [5.859, 7.806, 24.011], [5.848, 1.976, 25.389], [3.89, 1.989, 26.765], [3.918, 3.918, 17.072], [5.863, 3.89, 18.428], [5.847, 5.862, 19.81], [3.89, 5.847, 21.196], [3.918, 3.918, 22.547], [5.862, 3.948, 23.952], [5.847, 5.859, 25.388], [3.946, 5.847, 26.765], [0.0, 7.836, 28.183], [1.976, 7.808, 29.534], [1.989, 1.974, 30.863], [7.806, 1.99, 32.25], [0.0, 3.918, 28.178], [1.973, 3.946, 29.481], [1.99, 5.862, 30.863], [0.031, 5.846, 32.25], [3.918, 0.0, 28.124], [5.86, 0.028, 29.534], [5.847, 1.974, 30.863], [3.946, 1.989, 32.248], [3.918, 3.918, 28.124], [5.863, 3.89, 29.481], [5.847, 5.862, 30.863], [3.89, 5.847, 32.248]]}, "superlattice_after_relaxing": {"cell_A": [[7.836, 0.0, 0.0], [0.0, 7.836, 0.0], [0.0, 0.0, 32.962]], "symbols": ["Si", "Si", "Si", "Si", "Si", "Si", "Si", "Ge", "Si", "Si", "Si", "Si", "Si", "Si", "Si", "Si", "Sn", "Si", "Si", "Ge", "Si", "Si", "Si", "Ge", "Si", "Si", "Si", "Si", "Si", "Ge", "Ge", "Si", "Si", "Si", "Si", "Si", "Si", "Si", "Si", "Si", "Sn", "Si", "Si", "Ge", "Si", "Si", "Si", "Si", "Ge", "Si", "Ge", "Ge", "Ge", "Ge", "Si", "Ge", "Si", "Si", "Si", "Ge", "Si", "Ge", "Ge", "Ge", "Ge", "Si", "Si", "Si", "Ge", "Ge", "Ge", "Si", "Si", "Si", "Ge", "Si", "Si", "Ge", "Si", "Si", "Ge", "Si", "Ge", "Ge", "Si", "Si", "Si", "Ge", "Ge", "Si", "Si", "Si", "Si", "Si", "Ge", "Si"], "positions_A": [[-0.005, 7.829, 0.729], [1.852, 7.835, 2.142], [1.919, 1.969, 3.422], [0.009, 1.973, 4.799], [0.005, -0.002, 6.138], [1.955, 7.824, 7.507], [1.942, 1.971, 8.81], [0.007, 1.951, 10.248], [-0.002, 3.924, 0.737], [1.959, 3.918, 2.063], [1.945, 5.867, 3.44], [0.007, 5.863, 4.798], [0.031, 3.92, 6.115], [1.937, 3.927, 7.484], [1.937, 5.859, 8.859], [0.031, 5.88, 10.273], [3.923, 7.837, 0.679], [5.985, 7.827, 2.16], [5.916, 1.975, 3.435], [3.909, 1.952, 4.78], [3.913, 7.809, 6.162], [5.881, 0.01, 7.486], [5.895, 1.948, 8.831], [3.913, 2.061, 10.152], [3.919, 3.918, 0.699], [5.877, 3.926, 2.069], [5.891, 5.86, 3.461], [3.911, 5.882, 4.783], [3.889, 3.942, 6.138], [5.9, 3.903, 7.46], [5.898, 5.886, 8.883], [3.887, 5.774, 10.178], [0.013, 7.809, 11.647], [1.831, 7.83, 13.112], [1.906, 1.995, 14.35], [0.001, 2.02, 15.735], [0.005, 3.941, 11.616], [1.949, 3.927, 12.97], [1.932, 5.843, 14.386], [-0.007, 5.821, 15.742], [3.908, 7.819, 11.664], [6.006, 7.828, 13.088], [5.93, 1.992, 14.342], [3.917, 1.986, 15.672], [3.913, 3.938, 11.619], [5.887, 3.93, 12.959], [5.905, 5.847, 14.37], [3.925, 5.851, 15.683], [-0.002, 7.839, 17.074], [1.963, 7.813, 18.459], [1.988, 1.973, 19.797], [7.803, 1.991, 21.185], [7.836, 0.003, 22.599], [1.983, 0.033, 24.002], [1.996, 1.974, 25.386], [0.032, 1.979, 26.755], [-0.003, 3.919, 17.122], [1.975, 3.945, 18.42], [1.983, 5.867, 19.794], [0.035, 5.847, 21.196], [0.0, 3.917, 22.596], [1.977, 3.886, 23.947], [1.994, 5.865, 25.385], [7.805, 5.858, 26.755], [3.92, -0.025, 17.075], [5.873, 0.02, 18.462], [5.847, 1.972, 19.789], [3.948, 1.987, 21.178], [3.917, 0.001, 22.529], [5.853, 7.806, 24.002], [5.841, 1.972, 25.386], [3.89, 1.99, 26.775], [3.921, 3.942, 17.067], [5.861, 3.901, 18.425], [5.854, 5.867, 19.808], [3.887, 5.852, 21.178], [3.918, 3.919, 22.531], [5.859, 3.95, 23.947], [5.841, 5.863, 25.386], [3.946, 5.847, 26.775], [0.0, 7.837, 28.195], [1.977, 7.807, 29.554], [1.965, 1.991, 30.864], [7.809, 1.967, 32.308], [0.0, 3.918, 28.139], [1.943, 3.948, 29.468], [1.967, 5.844, 30.872], [0.021, 5.868, 32.296], [3.917, 0.001, 28.138], [5.859, 0.032, 29.553], [5.87, 1.993, 30.871], [3.943, 2.087, 32.203], [3.917, 3.918, 28.141], [5.893, 3.887, 29.464], [5.867, 5.845, 30.857], [3.896, 5.75, 32.204]]}, "run_times": ["r²SCAN+rVV10 relaxation of a strained layer in VASP, 2 runs (32 atoms): 937 to 1,016 s each on 16 vCPUs (AMD EPYC).", "r²SCAN and HSE06 levels of a strained layer in VASP, 2 runs (32 atoms): 844 to 923 s each on 16 vCPUs (AMD EPYC).", "r²SCAN levels of a strained layer, without and with spin–orbit coupling, in VASP, 2 runs (32 atoms): 514 to 814 s each on 16 vCPUs (AMD EPYC, Intel Xeon).", "r²SCAN relaxation of the superlattice in VASP (96 atoms): 3,304 s on 60 vCPUs (AMD EPYC)."]}